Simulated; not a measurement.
{"formula": "Li4PdSnO6", "space_group": "C2", "property": "Mössbauer parameters", "of": {"nucleus": "119Sn"}, "method": {"name": "r²SCAN", "program": "dft", "known_error": "In our tests its isomer shifts missed 27 measured ones by 0.12 mm/s on average, and its splittings were typically a quarter off, and too large for tin(II)."}, "notes": ["The parameters are for atoms at rest. Velocities are for the γ ray of 23.87 keV. The splitting has the sign of eQVzz, for the excited level's tabulated quadrupole moment Q of −132 mb (Stone, IAEA, INDC(NDS)-0833, 2021).", "The isomer shift is against CaSnO₃ or SnO₂, from the density at the nucleus by a straight line that is fitted to the measured shifts of 27 sites. How well it ranks similar crystals hasn't been tested.", "Spin–orbit coupling is left out, which can move the gradients at and beside Sn. In our tests it moved some heavy elements' by next to nothing, and Bi's in Bi₂Se₃ by over half.", "The remaining notes are on the crystal's structure and ground state.", "The gap of an oxide of Zn, Cd, In or tetravalent Sn in r²SCAN is often half the real one."], "structure": {"cell": {"a": 5.19, "b": 9.042, "c": 5.132, "beta": 109.05}, "sites": [["Li", "2a", 0, 0, 0], ["Li", "2a", 0, 0.3082, 0], ["Li", "2a", 0, 0.6288, 0], ["Li", "2b", 0, 0.4755, 0.5], ["Pd", "2b", 0, 0.1427, 0.5], ["Sn", "2b", 0, 0.8102, 0.5], ["O", "4c", 0.2275, 0.9797, 0.7379], ["O", "4c", 0.2444, 0.149, 0.2659], ["O", "4c", 0.2432, 0.2983, 0.7339]], "relaxed_in": "r²SCAN", "starting_structure": "a calculated one from the Open Quantum Materials Database"}, "values": {"sites": {"Sn": {"isomer_shift_mm_per_s": 0.3, "quadrupole_splitting_mm_per_s": -0.29, "Vzz_1e21_V_per_m2": 3.42, "asymmetry": 0.32, "Vzz_axis": "at 54° to its shortest bond (to O)"}}}, "ground_state": {"method": "r²SCAN", "program": "dft", "energy_above_hull_meV_per_atom": 0, "magnetic_order": "none"}, "notes_on_the_results": {"notes": ["By Löwdin's projections, Sn's valence shell holds 0.85 s and 1.56 p electrons, of which the p orbital along the axis of Vzz holds 0.51 electrons, and the two across it 0.52 each on average. These counts move charge from anions to cations, so they compare only between sites with like neighbours, and to about 0.03 electron. In our tests an imbalance of under 0.2 electron followed the gradient poorly. In a few test crystals an s electron was worth about +3.6 mm/s of shift, and a p electron −0.4."]}, "run_times": {"this_property": ["r²SCAN single point with electric field gradients (12 atoms, 336 k-points): 33 s on 4 vCPUs (Intel Xeon).", "r²SCAN single point (12 atoms, 336 k-points): 44 s on 4 vCPUs (Intel Xeon).", "Together these used 5.1 vCPU-minutes."]}}